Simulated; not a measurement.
{"formula": "Zn2In2S5", "space_group": "R3m", "property": "the band gap in LAK, TASK, mTASK or HLE17, semilocal stand-ins for a hybrid", "method": {"name": "a meta-GGA made for gaps, starting from the crystal as relaxed in r²SCAN+rVV10", "program": "VASP 6.6.1", "settings": {"functional": "TASK"}, "run_in": "TASK", "in_general": "Each meta-GGA is self-consistent on the ground state's structure and magnetic order, without spin–orbit coupling. In our tests against measured gaps, mean errors for s–p semiconductors and wide-gap insulators were: TASK +0.1 and −0.5 eV, mTASK +0.4 and +0.5, LAK −0.2 and −2.4, HLE17 −0.3 and −1.7, and r²SCAN −0.6 and −2.5. All were low for oxides with empty d shells, and TASK averaged −0.7 in oxides and fluorides. VASP gives the levels, and our own scripts find the band edges. Any check in GPAW calls Libxc through a wrapper of our own for LAK and HLE17, and makes some of its PAW files afresh."}, "values": {"band_gap_in_TASK_in_eV": 0.74, "excess_of_the_least_direct_gap_over_the_band_gap_in_TASK_in_eV": 0}, "structure": {"cell": {"a": 3.864, "c": 45.492}, "sites": [["Zn", "3a", 0, 0, 0], ["Zn", "3a", 0, 0, 0.1691], ["In", "3a", 0, 0, 0.407], ["In", "3a", 0, 0, 0.585], ["S", "3a", 0, 0, 0.0961], ["S", "3a", 0, 0, 0.2233], ["S", "3a", 0, 0, 0.3522], ["S", "3a", 0, 0, 0.4886], ["S", "3a", 0, 0, 0.951]], "relaxed_in": "r²SCAN+rVV10", "starting_structure": "a calculated one from the Materials Project"}, "notes_on_the_results": {"notes": ["Band gap in TASK, by VASP, on the structure that r²SCAN+rVV10 gave: 0.74 eV, direct, at Γ.", "Band gap in r²SCAN+rVV10 itself, by our DFT code in the ground state: 0.37 eV, direct, at Γ."]}, "run_times": {"this_calculation": ["VASP, TASK ground state and band-edge search (9 atoms, 121 k-points): 5.8 min on 16 vCPUs (AMD EPYC)."]}}